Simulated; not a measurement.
{"formula": "Fe2TiSi", "space_group": "Fm-3m", "property": "point defect", "of": {"defect": "C on Si's site"}, "method": {"name": "r²SCAN supercell at one k-point, searched from several starting structures in PBEsol, corrected for its size, and set against HSE06's band edges", "program": "VASP 6.6.1, with our DFT code for the band edges and the permittivity, and pydefect 0.10.1 for the correction", "known_error": "This sort of defect wasn't checked systematically, but donors' levels deeper than 0.1 eV were 0.4 eV from measured ones on average, and anion vacancies' 0.6 eV; formation energies were 0.5 eV off for Schottky and Frenkel pairs, nearly all in halides, and a like calculation of neutral oxygen vacancies was 0.8 eV off."}, "notes": ["An electron that might trap itself beside it wasn't sought. Only the nearest neighbours are listed, so longer bonds may be left out. HSE06 may make the gap of a non-magnetic compound of Fe far too wide, as it does pyrite's by over 1 eV, so levels may lie nearer one edge or both than is given. The edges' error also passes into the formation energies of charged states, and of those with a shallow or localised carrier.", "The remaining notes are on the crystal's structure and ground state.", "In an intermetallic compound, boride, carbide or silicide of a transition metal, the gap in r²SCAN can be too wide as well as too narrow."], "values": {"host_band_gap_eV": 1.93, "stable_charges": [0], "transition_levels": [], "formation_energy_with_fermi_level_at_valence_band_top_eV": {"0": 4.93}, "formation_energy_with_fermi_level_in_mid_gap_eV": 4.93, "growth_for_these_energies": {"favours_the_defect": "most", "chemical_potentials_from_elements_at_0_K_eV": {"C": -0.93, "Si": -1.07}, "in_equilibrium_with": ["solid Ti₆C₅ from Alexandria", "solid TiC from the Materials Project", "solid Fe₁₇Si from our own calculations"]}}, "structure": {"cell": {"a": 5.644}, "sites": [["Fe", "8c", 0.25, 0.25, 0.25], ["Ti", "4a", 0, 0, 0], ["Si", "4b", 0.5, 0.5, 0.5]], "relaxed_in": "r²SCAN", "starting_structure": "a calculated one from the Materials Cloud three-dimensional crystals database, as copied in the data set Massive Atomic Diversity"}, "ground_state": {"method": "r²SCAN", "program": "our DFT code", "energy_above_hull_meV_per_atom": 0, "magnetic_order": "none"}, "notes_on_the_results": {"notes": ["Charges from +2 to −2 were calculated, in a supercell of 64 atoms whose images lie 9.8 Å apart. There, at one mean-value k-point, away from Γ, VASP relaxed 16 defect structures with PBEsol, and then, with r²SCAN, the best at each charge that the defect held. A relaxation stops, often at its first step in the second functional, once it is predicted to gain under 4 meV more in the first or 8 meV in the second, and that gain is counted. One that runs out of steps may have up to 50 meV left. The size correction (after Kumagai and Oba) uses a static permittivity of 49.", "Aligned by the mean electrostatic potential, HSE06's valence-band top lies 0.52 eV below r²SCAN's, and its conduction-band bottom 0.65 eV above r²SCAN's, whose gap is 0.77 eV with the supercell's settings. Unless it is said below, a deep level stays put while those edges move, so its depth changes by that edge's shift.", "The defect is neutral at every Fermi level, with no level in the gap.", "At a charge of 0, it has 4 Fe at 2.00 to 2.04 Å and 5 Ti at 2.25 to 2.90 Å, where Si had 8 Fe at 2.44 Å and 6 Ti at 2.82 Å (of which 4 Fe are now 2.93 to 2.96 Å away and 1 Ti is now 3.48 Å away), and lies 0.7 Å off the site."]}, "run_times": {"this_property": ["Our DFT code, r²SCAN single point (4 atoms, 6×6×6 k-mesh): 4 s on 4 vCPUs (AMD EPYC).", "Our DFT code, HSE06 single point with band energies (4 atoms, 7×7×7 k-mesh, bands at 1 k-point): 14 s on 16 vCPUs (AMD EPYC).", "Our DFT code, r²SCAN single point with band energies (4 atoms, 432 k-points, bands at 4 k-points): 4 s on 4 vCPUs (AMD EPYC).", "Our DFT code, r²SCAN DFPT Γ-point phonons, permittivity and Born charges with their ground state (4 atoms, 8×8×8 k-mesh, further k-points of its own for the field's response): 17 s on 4 vCPUs (AMD EPYC).", "pydefect, finite-size charge corrections, 14 runs: 2 s each on 4 vCPUs, summing to 28 s.", "Its runs, timed or not, include those on the perfect crystal, and any on an element, but not those behind its hull of competing phases."]}}